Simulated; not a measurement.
{"formula": "Mg2RhSi2", "space_group": "C2/m", "property": "plasma frequency and Fermi velocity", "method": {"name": "r²SCAN", "program": "The DFT code and BoltzTraP2 26.3.1", "known_error": "In our tests on 28 metals, its plasma frequencies missed the measured ones by 13% in the median and were mostly too high, most of all in the magnets Fe and FeSn, at 1.7 and 2.6 times the measured."}, "notes": ["BoltzTraP2 interpolated the bands from 913 irreducible k-points. The sums over the Fermi surface are at 300 K, without spin–orbit coupling. The plasma frequency is Drude's, unscreened. All electrons are taken to have one mean free path λ, which isn't calculated. Correlations that make electrons heavier are left out."], "values": {"plasma_frequency_eV": 4.01, "rms_fermi_velocity_1e5_m_per_s": 6.17, "resistivity_times_mean_free_path_1e-16_ohm_m2": 20.1, "lowest_plasma_frequency_eV": 2.96, "highest_plasma_frequency_eV": 5.28, "resistivity_times_mean_free_path_along_best_axis_1e-16_ohm_m2": 12.7, "resistivity_times_mean_free_path_along_worst_axis_1e-16_ohm_m2": 31.4}, "structure": {"cell": {"a": 9.809, "b": 4.048, "c": 9.502, "beta": 117.89}, "sites": [["Mg", "4i", 0.0045, 0, 0.18], ["Mg", "4i", 0.1927, 0, 0.6072], ["Rh", "4i", 0.2734, 0, 0.1344], ["Si", "4i", 0.3632, 0, 0.9411], ["Si", "4i", 0.4882, 0, 0.6177]], "relaxed_in": "r²SCAN", "starting_structure": "a calculated one from the Open Quantum Materials Database"}, "ground_state": {"method": "r²SCAN", "program": "dft", "energy_above_hull_meV_per_atom": 11, "magnetic_order": "none"}, "notes_on_the_results": {"notes": ["The plasma frequency is 5.28 eV along b, 3.40 along a and 2.96 normal to the ab plane, with a root mean square of 4.01. On their own k-mesh, these sums have 0.27 states per eV and atom at the Fermi level.", "The resistivity times λ is 12.7 × 10⁻¹⁶ Ω m² along b, 26.2 at 10° from a and 31.4 at 10° from the normal to the ab plane, with a harmonic mean of 20.1."]}, "run_times": {"this_property": ["r²SCAN single point with band energies, 5 runs (10 atoms, 288 k-points): from 8 s (bands at 134 k-points) to 19 s (bands at 913 k-points) on 16 vCPUs (AMD EPYC), summing to 70 s.", "BoltzTraP2, band interpolation and Boltzmann transport, 3 runs (10 atoms, 5 bands): from 5 s (134 irreducible k-points) to 8 s (913 irreducible k-points) on 4 vCPUs (AMD EPYC), summing to 18 s.", "Together these used 20 vCPU-minutes."]}}